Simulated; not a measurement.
{"formula": "Ca2Nb2O7", "space_group": "Fd-3m", "property": "electronic permittivity and Born charges", "method": {"name": "HSE06 perturbation theory, with the ions held, on the structure from r²SCAN", "program": "dft", "known_error": "In our tests of HSE06 on 19 crystals without moments, the electronic permittivity was typically 2% from the measured one, and at worst 35% too low."}, "notes": ["The indices and the reflectance, at normal incidence, hold well below the gap and above the vibrations, and the polarisability is by Clausius and Mossotti's relation.", "Tensors have x along a and y in the plane of a and b, and a Born tensor is that of the atom at its site's listed position, with a row for each direction of the field. An element's sites are numbered in the structure's order.", "The remaining notes are on the crystal's structure and ground state.", "A real form can lie above another if it is made at high pressure or temperature. DFT can also misrank two forms, as r²SCAN puts rutile above anatase, and hcp Co above bcc.", "The gap in r²SCAN is typically 20 to 30% too narrow, by our tests."], "caution": "Some of these results are doubtful; see the notes after them.", "structure": {"origin_choice": 2, "cell": {"a": 10.435}, "sites": [["Ca", "16c", 0, 0, 0], ["Nb", "16d", 0.5, 0.5, 0.5], ["O", "8a", 0.125, 0.125, 0.125], ["O", "48f", 0.4325, 0.125, 0.125]], "relaxed_in": "r²SCAN", "starting_structure": "a calculated one from the Materials Project"}, "values": {"electronic_permittivity": 4.66, "refractive_index": 2.16, "principal_refractive_indices": [2.159, 2.159, 2.159], "birefringence": 0.0, "reflectance_below_the_gap": 0.135, "electronic_polarisability_Å3_per_formula_unit": 18.6, "electronic_permittivity_tensor": [[4.66, 0, 0], [0, 4.66, 0], [0, 0, 4.66]], "born_charges_e": [{"site": "Ca", "mean": 2.44, "tensor": [[2.44, 0.11, 0.11], [0.11, 2.44, 0.11], [0.11, 0.11, 2.44]]}, {"site": "Nb", "mean": 8.13, "tensor": [[8.13, 0.77, 0.77], [0.77, 8.13, 0.77], [0.77, 0.77, 8.13]]}, {"site": "O1", "mean": -2.34}, {"site": "O2", "mean": -3.13, "tensor": [[-1.94, 0, 0], [0, -3.73, -2.34], [0, -2.34, -3.73]]}]}, "measured": ["Measured on Ca2Nb2O7 (phase not stated): refractive index 1.97 (single crystal, least principal value).", "Measured on Ca2Nb2O7 (P21): refractive index 2.17 (single crystal, greatest principal value)."], "ground_state": {"method": "r²SCAN", "program": "dft", "energy_above_hull_meV_per_atom": 39, "magnetic_order": "none"}, "notes_on_the_results": {"notes": ["The structure's stability wasn't tested in HSE06. In r²SCAN a vibration at Γ is imaginary, at 76i cm⁻¹.", "The remaining notes are on the crystal's structure and ground state.", "The crystal lies 39 meV per atom above another structure of this formula, in space group Pna2_1."]}, "run_times": {"this_property": ["HSE06 single point (22 atoms, 16 k-points): 15 s on 16 vCPUs (Intel Xeon).", "HSE06 DFPT permittivity and Born charges with their ground state (22 atoms, 16 k-points, 32-point k-mesh for the field's response in a reduced basis, 2×2×2 k-mesh for the exact exchange in that response): 22 min on 16 vCPUs (Intel Xeon).", "Together these used 5.9 vCPU-hours."]}}